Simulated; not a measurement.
{"formula": "CsKMoO4", "space_group": "P2_1/m", "property": "effective masses", "method": {"name": "r²SCAN without spin–orbit coupling or phonons, as the bare bands' conductivity masses, averaged over each edge's carriers at 300 K", "program": "The DFT code and BoltzTraP2 26.3.1"}, "notes": ["A carrier's mass is the harmonic mean over directions.", "The distance to the next band is the least at one k-point, among the states within 0.1 eV of the edge.", "A density-of-states mass gives the effective density of states at 300 K, and can lie under the conductivity mass where a band isn't parabolic.", "Values are capped at 50 mₑ. A heavier mass is only rough, and the interpolation's noise can make it far too light.", "The remaining notes are on the crystal's structure and ground state.", "In a wide-gap oxide of Ti, V, Nb, Ta, Mo or W, the gap in r²SCAN is typically 0 to 15% below the measured edge of absorption, by our tests."], "caution": "Some of these results are doubtful; see the notes after them.", "structure": {"cell": {"a": 6.588, "b": 6.501, "c": 7.88, "beta": 108.24}, "sites": [["Cs", "2e", 0.2029, 0.25, 0.4372], ["K", "2e", 0.302, 0.25, 0.9583], ["Mo", "2e", 0.7545, 0.25, 0.8252], ["O", "2e", 0.9206, 0.25, 0.0494], ["O", "2e", 0.9177, 0.25, 0.6837], ["O", "4f", 0.4156, 0.5319, 0.2163]], "relaxed_in": "r²SCAN", "starting_structure": "a calculated one from the Alexandria database"}, "values": {"electron_mass_mₑ": 3.9, "electron_masses_by_direction_mₑ": {"at 20° from c": 3.1, "along b": 3.9, "at 20° from the normal to the bc plane": 5.6}, "electron_density_of_states_mass_mₑ": 3.6, "effective_density_of_conduction_states_at_300_K_per_cm3": 1.7e+20, "conduction_bottom_at": "Γ", "distance_to_the_next_conduction_band_eV": 0.02, "hole_mass_mₑ": 23, "hole_masses_by_direction_mₑ": {"along b": 9.0, "at 4° from [101]": "over 50", "at 7° from [10−1]": "over 50"}, "hole_density_of_states_mass_mₑ": 20, "effective_density_of_valence_states_at_300_K_per_cm3": 2.2e+21, "valence_top_at": "Γ", "distance_to_the_next_valence_band_eV": 0.0}, "ground_state": {"method": "r²SCAN", "program": "dft", "energy_above_hull_meV_per_atom": 35, "magnetic_order": "none"}, "notes_on_the_results": {"notes": ["Holes, whose edge lies at Γ: 8.98 mₑ along b, 59 at 4° from [101] and 210 at 7° from [10−1], with a harmonic mean of 22.5. Their density-of-states mass, with all bands and valleys, is 20.0 mₑ. At the edge's own wavevector, the next band lies 0.12 eV lower. Among the states within 0.1 eV of the edge, that vertical distance falls to zero."], "on_the_method": {"known_error": "We have no test on bands as narrow as its electrons' and holes', whose masses depend strongly on the functional, and whose real carriers often hop as small polarons."}}, "run_times": {"this_property": ["r²SCAN single point with band energies, 4 runs (14 atoms, 30 k-points): from 12 s (bands at 53 k-points) to 17 s (bands at 320 k-points) on 16 vCPUs (Intel Xeon), summing to 59 s.", "r²SCAN single point with band energies, 2 runs (14 atoms, 30 k-points): 8 s (bands at 5 k-points) and 9 s (bands at 1 k-point) on 4 vCPUs (Intel Xeon).", "BoltzTraP2, band interpolation and Boltzmann transport (14 atoms, 13 bands, 246 irreducible k-points): 5 s on 4 vCPUs (AMD EPYC).", "Together these used 17 vCPU-minutes."]}}